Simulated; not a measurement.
{"formula": "K2GaCl4F", "space_group": "P4/mmm", "property": "Bader charges", "method": {"name": "r²SCAN+rVV10, with Bader's analysis of the density", "program": "our DFT code", "known_error": "In our tests on over 100 crystals, our DFT code's and VASP's mean charges of an element differed by 0.01 e in the median, and by about 0.3 e at most, in perchlorates, where our DFT code's match a calculation with all the electrons."}, "notes": ["A Bader charge is not an oxidation state: in a salt it's usually smaller, and in an alloy it also counts how the atoms share the space.", "Our own script averages the atoms' charges, and gives any maximum of the density on a bond between two like atoms of a non-metal or metalloid to those atoms.", "The remaining notes are on the crystal's structure and ground state.", "The gap of a halide in r²SCAN+rVV10 is typically 25 to 35% too narrow, by our tests."], "values": {"mean_charges_e": {"K": 0.87, "Ga": 1.86, "Cl": -0.7, "F": -0.8}, "mean_basin_volumes_Å3": {"K": 20.0, "Ga": 8.2, "Cl": 30.5, "F": 13.7}}, "structure": {"cell": {"a": 7.043, "c": 3.965}, "sites": [["K", "2e", 0, 0.5, 0.5], ["Ga", "1a", 0, 0, 0], ["Cl", "4j", 0.2347, 0.2347, 0], ["F", "1b", 0, 0, 0.5]], "relaxed_in": "r²SCAN+rVV10", "starting_structure": "a calculated one, made by putting other elements into a structure from the Materials Project or the Crystallography Open Database and relaxing it with the learned potential PET-OMat"}, "ground_state": {"method": "r²SCAN+rVV10", "program": "our DFT code", "energy_above_hull_meV_per_atom": 10, "magnetic_order": "none"}, "notes_on_the_results": {"notes": ["The basins leave out 6% of the cell, where the density is under 0.001 electrons per bohr³."]}, "run_times": {"this_property": ["Our DFT code, r²SCAN+rVV10 single point with Bader charges (8 atoms, 192 k-points): 22 s on 4 vCPUs (Intel Xeon)."]}}